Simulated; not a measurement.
{"material": "amorphous SiO₂/largely crystalline HfO₂ with an oxide layer of 50% Yb and 50% Zr, at 3.6×10¹⁴ cations/cm²", "family": "thinner and thicker dipole layers between amorphous silica and largely crystalline hafnia", "design": {"dopant": "Zr", "codopant": "Yb", "share": 50, "cations": 4}, "added_cations_1e14_per_cm2": {"Yb": 1.81, "Zr": 1.81}, "method": "Learned potentials made this structure. NEP89 quenched the two films, and PET-MAD relaxed them, and then, with every mass set to 25 u, melted the middle of the stack at 5000 K, held it at 3200 K for 4.5 ps, cooled it to 1400 K in 9 ps and then to 100 K, and relaxed it. r²SCAN in VASP at 420 eV (PAW, Γ point, dipole correction) then relaxed it for up to 12 steps, towards 0.12 eV/Å. Atoms tagged 0 stayed where the potentials put them, and those tagged 2 moved as one body. A threshold shift is the vacuum step of a blank, which is the same stack with a layer of HfO₂, less this stack's. The learned potential is poor for open 4f shells, so it melted Lu in place of Yb, and only the DFT relaxation tells the two apart. There Yb is trivalent, with its 4f electrons held in the core, so their levels are left out of the gap. Our DFT code has no PAW file of Eu, Gd or Yb with 4f in the core, so VASP calculated these cells. The undoped ones are our DFT code's. The blank's layer has as many cations as this one. What HSE06 adds to the blank is taken from a blank with eight. No cell was tested for whether bonds still join the silica to the hafnia.", "check_against_measurements": "At this dose the method failed its check. With La, Al and Y, mean shifts from the blank were 0.165 V off, where predicting no shift gives 0.166, though the three came out in the measured order. From the stack with no layer, which wasn't the check's zero, they were 0.05 V off. The measured values were interpolated or scaled from other doses, and the other elements and quantities are unchecked at this one. No measured shift was compared for Yb. No measured shift was compared for Zr.", "limits": "There is no silicon channel, gate metal or fixed charge, and the layer was put at the interface by hand. The potentials have no explicit long-range electrostatics. PET-MAD's energies favour large dipoles more than r²SCAN's do, so it probably exaggerates differences between layers. The slab's free faces can set its gap. The melt's height is fixed by an assumed volume for each oxide, which the added thickness mostly repeats.", "note": "This is one small glass. Its step scatters from glass to glass by 0.6 to 1.2 V, depending on the layer, so only the mean of many is a prediction. A state's shares are of its weight inside VASP's PAW spheres, and another division would give other shares.", "zero_of_the_shifts": "The blank only adds HfO₂ to HfO₂, which should shift nothing, yet its vacuum step lies 0.21 ± 0.05 V from that of the stack with no layer, for an unknown cause. So the zero of these shifts is unsure by about that much, and those from the blank were mostly more negative than the measured ones. This layer's mean shift is negative from the blank and positive from the stack with no layer, so the calculation doesn't show which way it moves a threshold.", "threshold_shift_of_all_cells_V": {"mean": -0.121, "standard_error": 0.069, "cells": 128, "mean_from_the_stack_with_no_layer": 0.092}, "r2SCAN": {"vacuum_step_hafnia_less_silica_eV": -2.0, "slab_gap_eV": 4.104, "highest_filled_state_shares": {"O": 0.96, "Si": 0.0, "Hf": 0.02, "Yb": 0.01, "Zr": 0.01}, "lowest_empty_state_shares": {"O": 0.14, "Si": 0.0, "Hf": 0.86, "Yb": 0.0, "Zr": 0.0}, "threshold_shift_V": 0.08, "largest_force_left_eV_per_angstrom": 0.23, "dopants": {"Yb": {"effective_coordination_number": 5.23, "oxygen_bond_angstrom": 2.197, "share_of_its_oxygens_on_Si": 0.3, "share_of_its_oxygens_on_Hf": 0.8}, "Zr": {"effective_coordination_number": 5.28, "oxygen_bond_angstrom": 2.073, "share_of_its_oxygens_on_Si": 0.5, "share_of_its_oxygens_on_Hf": 0.5}}, "Si_O_Si_bridges": 43, "oxygens_on_one_Si": 10, "O_O_bonds": 0}, "structure_from_the_learned_potentials": {"cell_angstrom": [10.5, 10.5, 28.0], "elements": "O O O O O O O O Si O Si O O O Si O Si O O Si O Si O O Si Si Si O O O Si O O O Si O Si O O O Si O O O O O O O O Si Si Si Si O Si O O O O Si O O Si O Si O Si O O O Si Si Hf O O Hf Hf O O O O Hf O O O O O Hf O Hf O O O O Hf O O Hf O Hf O Hf O O O O O O Hf O O O O Hf Hf Hf O Hf O O Hf O O O Hf O Hf O O O Hf Hf O O Hf O Hf O O O Hf O Hf O O Yb O Zr Zr O O O O O Yb", "tags": "00101010110110110010100000011110010101010110100010100010111100111010101121212222121221211112112121121212221122221211212211212212212211211112121111111111111", "positions_angstrom": [[5.346, 7.885, 5.601], [6.791, 5.822, 6.002], [6.733, 8.741, 9.551], [0.037, 2.566, 6.817], [8.391, 5.931, 11.984], [3.437, 4.273, 8.236], [6.776, 3.86, 12.225], [1.665, 0.792, 5.849], [1.931, 10.423, 12.03], [5.82, 0.562, 10.293], [1.586, 2.216, 6.611], [7.188, 4.913, 9.902], [0.294, 6.998, 11.558], [2.336, 8.826, 7.348], [7.124, 10.364, 9.56], [1.786, 3.46, 10.092], [7.77, 0.373, 6.45], [4.191, 5.452, 5.978], [5.704, 6.236, 11.618], [1.474, 7.513, 7.824], [4.898, 2.035, 12.394], [8.383, 5.905, 6.271], [7.542, 0.557, 8.046], [5.347, 9.317, 7.798], [9.937, 8.491, 6.061], [5.214, 8.133, 8.912], [2.143, 9.734, 5.987], [6.729, 2.259, 17.135], [4.523, 9.384, 16.333], [4.321, 8.049, 10.214], [0.766, 3.191, 11.311], [5.153, 6.782, 7.997], [8.458, 3.424, 8.137], [8.389, 0.218, 10.572], [2.932, 2.97, 9.051], [0.239, 4.496, 12.135], [5.375, 6.476, 6.4], [6.766, 7.502, 18.849], [8.534, 5.994, 7.897], [2.078, 8.819, 11.783], [9.028, 3.075, 6.639], [6.756, 0.587, 19.058], [9.817, 5.134, 9.897], [8.937, 9.77, 6.151], [3.007, 6.491, 11.649], [9.098, 7.178, 5.525], [3.725, 9.862, 5.546], [1.899, 6.135, 7.044], [1.519, 2.385, 12.495], [8.52, 4.809, 9.007], [4.471, 7.287, 11.681], [2.922, 4.879, 6.805], [5.168, 9.394, 6.169], [10.449, 7.977, 7.516], [7.794, 5.775, 15.743], [0.84, 8.941, 5.282], [4.638, 8.276, 12.917], [9.998, 2.363, 10.709], [9.216, 6.072, 16.573], [9.487, 1.016, 11.487], [6.382, 10.398, 5.736], [2.355, 1.893, 7.998], [1.773, 7.414, 11.05], [4.226, 2.48, 9.846], [5.798, 3.091, 13.274], [8.192, 1.866, 5.942], [4.565, 1.353, 10.954], [2.261, 3.598, 6.014], [1.713, 7.365, 9.421], [8.988, 4.465, 5.787], [9.893, 5.679, 11.432], [6.978, 5.262, 11.471], [3.94, 2.298, 22.292], [0.365, 0.129, 11.623], [2.651, 4.051, 22.662], [5.73, 7.762, 17.022], [1.274, 4.05, 21.192], [0.152, 9.301, 20.896], [7.932, 5.794, 20.702], [7.926, 9.295, 20.701], [6.663, 2.238, 14.341], [3.937, 9.298, 22.293], [7.973, 4.492, 14.839], [5.405, 5.799, 20.895], [5.091, 7.548, 22.714], [9.362, 4.132, 18.528], [2.678, 9.299, 20.71], [5.463, 3.878, 17.53], [1.455, 5.672, 17.048], [0.297, 3.942, 17.021], [4.247, 2.252, 17.076], [7.896, 7.547, 22.654], [9.521, 9.298, 16.996], [1.434, 2.223, 17.05], [1.274, 7.551, 21.194], [9.335, 7.495, 18.842], [2.646, 0.549, 22.664], [2.832, 9.238, 18.554], [1.597, 7.525, 19.03], [3.942, 5.798, 22.29], [1.529, 0.541, 19.02], [6.526, 4.05, 21.187], [4.06, 0.369, 18.726], [10.337, 7.551, 22.718], [5.093, 4.049, 22.715], [2.648, 7.551, 22.666], [1.546, 3.979, 18.973], [6.795, 3.983, 19.116], [9.185, 9.298, 22.285], [2.682, 5.802, 20.709], [0.155, 2.301, 20.896], [5.401, 9.301, 20.897], [4.044, 4.064, 18.907], [9.187, 2.3, 22.286], [5.512, 0.568, 17.386], [0.16, 0.475, 17.186], [5.088, 0.55, 22.717], [2.806, 2.253, 18.59], [7.895, 0.551, 22.65], [10.335, 0.55, 22.714], [3.485, 5.247, 14.932], [9.302, 0.584, 18.793], [7.898, 4.052, 22.663], [2.289, 0.136, 13.638], [6.518, 0.55, 21.185], [7.929, 2.308, 20.702], [8.253, 9.297, 18.589], [0.158, 5.802, 20.901], [10.34, 4.048, 22.716], [4.036, 7.555, 18.281], [1.272, 0.55, 21.192], [9.187, 5.798, 22.288], [2.456, 3.658, 15.154], [4.912, 4.276, 13.973], [6.521, 7.55, 21.184], [6.835, 9.444, 17.14], [2.858, 5.77, 18.526], [9.017, 1.545, 12.963], [6.882, 7.094, 15.439], [2.68, 2.296, 20.71], [8.232, 5.818, 18.654], [5.402, 2.301, 20.897], [8.163, 2.298, 18.585], [2.751, 7.055, 14.796], [10.444, 3.533, 15.0], [3.431, 8.944, 14.438], [6.898, 5.371, 17.118], [8.663, 2.462, 14.736], [1.42, 2.108, 14.448], [4.307, 5.464, 16.751], [1.634, 9.391, 16.968], [9.282, 2.256, 16.861], [0.009, 0.877, 15.188], [3.164, 0.522, 11.132], [0.277, 7.578, 17.22]]}, "structure_after_r2SCAN": {"cell_angstrom": [10.5, 10.5, 28.0], "elements": "O O O O O O O O Si O Si O O O Si O Si O O Si O Si O O Si Si Si O O O Si O O O Si O Si O O O Si O O O O O O O O Si Si Si Si O Si O O O O Si O O Si O Si O Si O O O Si Si Hf O O Hf Hf O O O O Hf O O O O O Hf O Hf O O O O Hf O O Hf O Hf O Hf O O O O O O Hf O O O O Hf Hf Hf O Hf O O Hf O O O Hf O Hf O O O Hf Hf O O Hf O Hf O O O Hf O Hf O O Yb O Zr Zr O O O O O Yb", "tags": "00101010110110110010100000011110010101010110100010100010111100111010101121212222121221211112112121121212221122221211212211212212212211211112121111111111111", "positions_angstrom": [[5.346, 7.885, 5.601], [6.791, 5.822, 6.002], [6.761, 8.624, 9.468], [0.037, 2.566, 6.817], [8.356, 5.589, 12.065], [3.437, 4.273, 8.236], [6.65, 3.491, 11.98], [1.665, 0.792, 5.849], [2.037, 10.066, 11.821], [5.886, 0.44, 10.214], [1.586, 2.216, 6.611], [7.171, 4.891, 9.865], [0.342, 6.631, 11.654], [2.336, 8.826, 7.348], [7.16, 10.233, 9.462], [1.811, 3.48, 10.099], [7.77, 0.373, 6.45], [4.191, 5.452, 5.978], [5.687, 5.955, 11.691], [1.474, 7.513, 7.824], [4.75, 1.712, 12.292], [8.383, 5.905, 6.271], [7.542, 0.557, 8.046], [5.347, 9.317, 7.798], [9.937, 8.491, 6.061], [5.214, 8.133, 8.912], [2.143, 9.734, 5.987], [6.69, 1.393, 16.663], [4.3, 8.548, 16.182], [4.413, 7.915, 10.277], [0.797, 2.92, 11.216], [5.153, 6.782, 7.997], [8.458, 3.424, 8.137], [8.498, -0.088, 10.383], [2.932, 2.97, 9.051], [0.13, 4.095, 12.132], [5.375, 6.476, 6.4], [6.698, 6.609, 18.384], [8.534, 5.994, 7.897], [2.117, 8.424, 11.875], [9.028, 3.075, 6.639], [6.692, -0.239, 18.62], [9.812, 5.007, 9.921], [8.937, 9.77, 6.151], [3.034, 6.134, 11.462], [9.098, 7.178, 5.525], [3.725, 9.862, 5.546], [1.899, 6.135, 7.044], [1.595, 2.028, 12.297], [8.52, 4.809, 9.007], [4.455, 6.994, 11.661], [2.922, 4.879, 6.805], [5.168, 9.394, 6.169], [10.449, 7.977, 7.516], [7.751, 5.002, 15.312], [0.84, 8.941, 5.282], [4.48, 7.804, 13.036], [10.155, 2.047, 10.452], [9.14, 5.333, 16.18], [9.664, 0.672, 11.186], [6.382, 10.398, 5.736], [2.355, 1.893, 7.998], [1.763, 7.084, 11.023], [4.18, 2.327, 9.811], [5.835, 2.628, 13.098], [8.192, 1.866, 5.942], [4.543, 1.111, 10.806], [2.261, 3.598, 6.014], [1.657, 7.295, 9.422], [8.988, 4.465, 5.787], [9.862, 5.365, 11.502], [6.94, 4.984, 11.457], [3.867, 1.441, 21.81], [0.516, -0.246, 11.285], [2.578, 3.194, 22.18], [5.59, 6.922, 16.666], [1.202, 3.193, 20.71], [0.079, 8.443, 20.413], [7.859, 4.936, 20.219], [7.854, 8.438, 20.218], [6.739, 1.589, 13.942], [3.864, 8.441, 21.81], [8.041, 3.797, 14.338], [5.332, 4.942, 20.412], [5.018, 6.691, 22.231], [9.261, 3.333, 18.193], [2.606, 8.441, 20.227], [5.398, 3.043, 16.977], [1.41, 4.858, 16.722], [0.263, 3.145, 16.8], [4.216, 1.37, 16.613], [7.824, 6.69, 22.171], [9.49, 8.492, 16.543], [1.437, 1.414, 16.61], [1.201, 6.694, 20.711], [9.282, 6.683, 18.378], [2.573, -0.309, 22.181], [2.798, 8.452, 18.064], [1.528, 6.76, 18.542], [3.869, 4.941, 21.808], [1.455, -0.318, 18.533], [6.453, 3.193, 20.705], [3.993, -0.402, 18.364], [10.264, 6.694, 22.235], [5.02, 3.192, 22.232], [2.576, 6.694, 22.183], [1.464, 3.096, 18.573], [6.638, 3.096, 18.633], [9.112, 8.441, 21.802], [2.609, 4.945, 20.226], [0.082, 1.443, 20.414], [5.328, 8.443, 20.415], [3.94, 3.23, 18.329], [9.114, 1.442, 21.803], [5.456, -0.271, 17.011], [0.094, -0.318, 16.754], [5.015, -0.308, 22.234], [2.794, 1.413, 18.13], [7.822, -0.306, 22.167], [10.262, -0.308, 22.231], [3.416, 4.687, 14.642], [9.208, -0.259, 18.337], [7.825, 3.194, 22.18], [2.364, -0.207, 13.432], [6.445, -0.307, 20.702], [7.856, 1.45, 20.219], [8.212, 8.458, 18.112], [0.085, 4.944, 20.418], [10.267, 3.191, 22.233], [3.996, 6.758, 18.057], [1.199, -0.307, 20.709], [9.114, 4.94, 21.805], [2.561, 3.045, 14.928], [5.07, 3.72, 14.053], [6.448, 6.693, 20.701], [6.736, 8.602, 16.728], [2.844, 5.007, 18.122], [9.205, 1.144, 12.664], [6.762, 6.282, 15.116], [2.607, 1.439, 20.228], [8.164, 5.019, 18.188], [5.33, 1.443, 20.414], [8.064, 1.475, 18.151], [2.398, 6.376, 14.597], [10.468, 2.895, 14.8], [2.98, 8.352, 14.341], [6.926, 4.388, 16.63], [8.698, 1.795, 14.44], [1.437, 1.542, 14.234], [4.309, 4.898, 16.426], [1.603, 8.613, 16.421], [9.297, 1.49, 16.546], [-0.02, 0.186, 14.814], [3.241, 0.11, 10.876], [0.257, 6.763, 16.712]]}, "run_times": ["melt and quench of 2 cells with the learned potential PET-MAD, 64 runs (155 atoms): 2,494 to 3,785 s each on 4 vCPUs (AMD EPYC, Intel Xeon).", "r²SCAN relaxation in VASP, 128 runs (155 atoms): 905 to 5,719 s each on 16 vCPUs (AMD EPYC, Intel Xeon).", "HSE06 single point in VASP, 4 runs (155 atoms): 1,157 to 1,692 s each on 16 vCPUs (AMD EPYC, Intel Xeon)."]}